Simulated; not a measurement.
{"formula": "Cs2InVBr6", "space_group": "Fm-3m", "property": "effective masses", "method": {"name": "r²SCAN+U+rVV10 without spin–orbit coupling or phonons, as the bare bands' conductivity masses, averaged over each edge's carriers at 300 K", "program": "The DFT code and BoltzTraP2 26.3.1"}, "notes": ["The distance to the next band is the least at one k-point, among the states within 0.1 eV of the edge.", "The masses are averaged over magnetic domains.", "Spin–orbit coupling on its heavy atoms can change the masses markedly.", "The moments are held in their order, which a real crystal may have lost at 300 K. Another order, even of nearly the same energy, can halve or double a heavy mass.", "These masses can depend strongly on the U, and with the same U two codes differed by a quarter in one of our tests. Real carriers in such a crystal may hop as small polarons, which are left out.", "The remaining notes are on the crystal's structure and ground state.", "In our tests on five chlorides and bromides, the gap in r²SCAN with a U was up to 1.5 eV too narrow.", "r²SCAN+U+rVV10 can choose the wrong magnetic order, or give one to a crystal that really has none."], "caution": "Some of these results are doubtful; see the notes after them.", "structure": {"cell": {"a": 11.165}, "sites": [["Cs", "8c", 0.25, 0.25, 0.25], ["In", "4a", 0, 0, 0], ["V", "4b", 0.5, 0.5, 0.5], ["Br", "24e", 0.2709, 0, 0]], "relaxed_in": "r²SCAN+U+rVV10 (U = 1 eV on V)", "starting_structure": "a calculated one from the Alexandria database"}, "values": {"electron_mass_mₑ": 39, "electron_density_of_states_mass_mₑ": 10, "effective_density_of_conduction_states_at_300_K_per_cm3": 8.2e+20, "distance_to_the_next_conduction_band_of_its_spin_eV": 0.98, "hole_mass_mₑ": 0.43, "hole_density_of_states_mass_mₑ": 0.74, "effective_density_of_valence_states_at_300_K_per_cm3": 1.6e+19, "distance_to_the_next_valence_band_of_its_spin_eV": 0.6}, "ground_state": {"method": "r²SCAN+U+rVV10", "program": "dft", "energy_above_hull_meV_per_atom": 106, "magnetic_order": "antiferromagnetic"}, "notes_on_the_results": {"notes": ["The gap of these bands, 0.58 eV, is well under HSE06's, 1.33, but HSE06 can overstate the gaps of such compounds, so either may be the nearer.", "The real crystal may be a metal, without these band edges.", "The magnetic cell is twice as large as the crystal's primitive cell. That folds the bands, so the next band can be the same one, brought from another wavevector."], "on_the_method": {"known_error": "We have no test on magnets or on bands as narrow as its electrons', whose masses depend strongly on the functional and the U, and whose real carriers often hop as small polarons."}}, "run_times": {"this_property": ["r²SCAN+U+rVV10 single point with band energies, 6 runs (20 atoms, 64 k-points, spin-polarised): from 30 s (bands at 18 k-points) to 5.0 min (bands at 320 k-points) on 16 vCPUs (Intel Xeon), summing to 15 min.", "BoltzTraP2, band interpolation and Boltzmann transport (20 atoms, 6 bands, 451 irreducible k-points): 13 s on 4 vCPUs (AMD EPYC).", "Together these used 4.0 vCPU-hours."]}}